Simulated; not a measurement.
{"formula": "BaCa2Au", "space_group": "Immm", "property": "electric field gradients and quadrupole couplings", "method": {"name": "r²SCAN", "program": "dft", "known_error": "In our tests on 74 crystals, 83 quadrupole couplings of various elements lay typically 10% from the measured ones, and within 25% four times in five, though small ones can be far off."}, "notes": ["The gradients are for atoms at rest. Vzz is the tensor's principal value of largest size. A coupling is the size of eQVzz/h, for the isotope's tabulated quadrupole moment Q (Stone, IAEA, INDC(NDS)-0833, 2021). The gradients are calculated with harder PAW data than usual, which can change the gradients at elements other than Au by about a tenth.", "Spin–orbit coupling is left out, which can move the gradients at and beside Au. In our tests it moved some heavy elements' by next to nothing, and Bi's in Bi₂Se₃ by over half."], "caution": "Some of these results are doubtful; see the notes after them.", "values": {"sites": {"Ba": {"Vzz_1e21_V_per_m2": -6.65, "asymmetry": 0.36, "isotope": "137Ba", "quadrupole_coupling_size_MHz": 37.9, "highest_NQR_line_MHz": 19.4}, "Ca": {"Vzz_1e21_V_per_m2": 2.03, "asymmetry": 0.25, "isotope": "43Ca", "quadrupole_coupling_size_MHz": 2.0, "highest_NQR_line_MHz": 0.426}}}, "structure": {"cell": {"a": 3.833, "b": 6.053, "c": 12.821}, "sites": [["Ba", "2a", 0, 0, 0], ["Ca", "4j", 0.5, 0, 0.3169], ["Au", "2c", 0.5, 0.5, 0]], "relaxed_in": "r²SCAN", "starting_structure": "a calculated one from the Alexandria database"}, "ground_state": {"method": "r²SCAN", "program": "dft", "energy_above_hull_meV_per_atom": 83, "magnetic_order": "none"}, "notes_on_the_results": {"notes": ["By Löwdin's projections, Au's d orbitals hold 9.69 electrons, and dxy + dx²−y² − (dxz + dyz)/2 − dz² is −0.01, with z along the axis of Vzz. These counts move charge from anions to cations, so they compare only between sites with like neighbours, and to about 0.03 electron. A positive imbalance makes Vzz more positive, but uneven p orbitals, which aren't counted, often outweigh it.", "At Ba and Ca, a coarser mesh of k-points may change the gradient by up to a quarter, or by 0.04 × 10²¹ V/m² where it is small.", "The remaining notes are on the crystal's structure and ground state.", "Another structure of this formula, one from Alexandria in space group Cmcm, lies 39 meV per atom below the crystal."]}, "run_times": {"this_property": ["r²SCAN single point with electric field gradients, 2 runs (4 atoms, 800 eV cutoff): 70 s (3,000 k-points) and 1.7 min (7,680 k-points) on 16 vCPUs (Intel Xeon).", "r²SCAN single point (4 atoms, 1,536 k-points): 44 s on 4 vCPUs (Intel Xeon).", "Together these used 48 vCPU-minutes."]}}